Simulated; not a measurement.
{"formula": "Sc3IrO", "space_group": "Pm-3m", "property": "plasma frequency and Fermi velocity", "method": {"name": "r²SCAN", "program": "The DFT code and BoltzTraP2 26.3.1", "known_error": "In our tests on 28 metals, its plasma frequencies missed the measured ones by 13% in the median and were mostly too high, most of all in the magnets Fe and FeSn, at 1.7 and 2.6 times the measured."}, "notes": ["BoltzTraP2 interpolated the bands from 240 irreducible k-points. The sums over the Fermi surface are at 300 K, without spin–orbit coupling. The plasma frequency is Drude's, unscreened. All electrons are taken to have one mean free path λ, which isn't calculated. Correlations that make electrons heavier are left out."], "caution": "The crystal's structure or ground state is in some doubt; see the notes after the results.", "structure": {"cell": {"a": 4.291}, "sites": [["Sc", "3c", 0, 0.5, 0.5], ["Ir", "1a", 0, 0, 0], ["O", "1b", 0.5, 0.5, 0.5]], "relaxed_in": "r²SCAN", "starting_structure": "a calculated one from the Alexandria database"}, "values": {"plasma_frequency_eV": 4.62, "rms_fermi_velocity_1e5_m_per_s": 3.61, "resistivity_times_mean_free_path_1e-16_ohm_m2": 8.75}, "ground_state": {"method": "r²SCAN", "program": "dft", "energy_above_hull_meV_per_atom": 116, "magnetic_order": "none"}, "notes_on_the_results": {"notes": ["On their own k-mesh, these sums have 0.99 states per eV and atom at the Fermi level.", "The remaining notes are on the crystal's structure and ground state.", "Another structure of this formula, one built by analogy with a form of Sc₃AuO, in space group R-3c, lies 98 meV per atom below the crystal."]}, "run_times": {"this_property": ["r²SCAN single point with band energies, 5 runs (5 atoms, 9×9×9 k-mesh): from 8 s (bands at 56 k-points) to 11 s (bands at 320 k-points) on 4 vCPUs (AMD EPYC), summing to 45 s.", "BoltzTraP2, band interpolation and Boltzmann transport, 3 runs (5 atoms, 4 bands): from 5 s (56 irreducible k-points) to 6 s (240 irreducible k-points) on 4 vCPUs (AMD EPYC), summing to 16 s.", "Together these used 4.1 vCPU-minutes."]}}